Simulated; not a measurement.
{"formula": "CaGaTaO5", "space_group": "C2/c", "property": "Seebeck coefficient against doping and temperature", "of": {"carriers": "holes"}, "method": {"name": "Boltzmann equation at a constant relaxation time, on HSE06's bands with spin–orbit coupling, as our own script fitted them to its levels and r²SCAN's", "program": "The DFT code and BoltzTraP2 26.3.1", "known_error": "In our only tests with gaps over 1 eV in r²SCAN, on three oxides and TiCoSb, whose gaps reach 2.2 eV, it fell short of all 14 measured coefficients, typically by a third."}, "notes": ["BoltzTraP2 interpolated the bands from 274 k-points that symmetry leaves distinct, and misses further points near the edges by about 1 meV.", "Each mass is that of one parabolic band with as many holes and the same conductivity or Seebeck coefficient.", "The values without an axis are for grains of all orientations side by side. In so low a symmetry the axes are the conductivity's principal ones, which are found anew at each doping and temperature.", "While one sign of carrier conducts, the coefficient depends on how the relaxation time changes with energy, and not on its length. The second set of values has scattering in proportion to the density of states, which in doped crystals missed measurements by more, nearly always falling short, and sometimes had the wrong sign.", "Doping only moves the Fermi level in the static crystal's bands, which is crude at 10²¹ per cm³. Phonon drag and polarons are left out, and whether the crystal can be so doped or so heated isn't calculated.", "The remaining notes are on the crystal's structure and ground state.", "In a wide-gap oxide of Ti, V, Nb, Ta, Mo or W, the gap in r²SCAN is typically 0 to 15% below the measured edge of absorption, by our tests."], "caution": "Some of these results are doubtful; see the notes after them.", "values": {"net_doping_per_cm3": [1e+18, 1e+19, 1e+20, 1e+21], "seebeck_coefficient_microvolt_per_K": {"300 K": [695, 497, 301, 124], "600 K": [773, 575, 377, 184], "900 K": [812, 613, 415, 218]}, "seebeck_coefficient_with_scattering_by_density_of_states_microvolt_per_K": {"300 K": [640, 442, 250, 89], "600 K": [730, 532, 335, 147], "900 K": [774, 576, 378, 184]}, "seebeck_coefficient_by_axis_microvolt_per_K": {"best conducting": {"300 K": [699, 501, 305, 127], "600 K": [775, 576, 379, 184], "900 K": [807, 608, 410, 212]}, "second": {"300 K": [687, 490, 295, 125], "600 K": [778, 580, 382, 192], "900 K": [823, 624, 426, 232]}, "third": {"300 K": [694, 495, 299, 110], "600 K": [758, 560, 362, 166], "900 K": [810, 612, 414, 222]}}, "conductivity_over_relaxation_time_1e18_per_ohm_m_s": {"300 K": [0.0098, 0.098, 0.97, 9.0], "600 K": [0.0084, 0.084, 0.84, 7.9], "900 K": [0.0072, 0.071, 0.71, 6.7]}, "conductivity_over_relaxation_time_by_axis_1e18_per_ohm_m_s": {"best conducting": {"300 K": [0.017, 0.17, 1.7, 16], "600 K": [0.015, 0.15, 1.5, 14], "900 K": [0.013, 0.13, 1.3, 12]}, "second": {"300 K": [0.0081, 0.081, 0.79, 7.1], "600 K": [0.0069, 0.069, 0.68, 6.5], "900 K": [0.0061, 0.061, 0.6, 5.8]}, "third": {"300 K": [0.0042, 0.042, 0.42, 3.9], "600 K": [0.0034, 0.034, 0.33, 3.0], "900 K": [0.0027, 0.027, 0.27, 2.5]}}, "fermi_level_below_the_valence_band_top_eV": {"300 K": [-0.14, -0.08, -0.02, 0.06], "600 K": [-0.35, -0.23, -0.11, 0.03], "900 K": [-0.57, -0.39, -0.21, -0.02]}, "conductivity_mass_in_electron_masses": {"300 K": [2.9, 2.9, 2.9, 3.1], "600 K": [3.3, 3.3, 3.4, 3.6], "900 K": [3.9, 3.9, 4.0, 4.2]}, "seebeck_mass_in_electron_masses": {"300 K": [4.8, 4.8, 4.8, 4.7], "600 K": [4.4, 4.4, 4.4, 4.2], "900 K": [3.9, 3.9, 3.9, 3.7]}, "highest_power_factor_over_relaxation_time_1e10_W_per_m_K2_s": {"300 K": 14, "600 K": 27, "900 K": 32}, "doping_at_that_power_factor_per_cm3": {"300 K": 7e+20, "600 K": 1e+21, "900 K": 1e+21}, "seebeck_coefficient_at_that_power_factor_microvolt_per_K": {"300 K": 151, "600 K": 184, "900 K": 218}, "gap_of_these_bands_eV": 5.28}, "structure": {"cell": {"a": 6.757, "b": 9.067, "c": 7.418, "beta": 114.16}, "sites": [["Ca", "4e", 0, 0.3301, 0.25], ["Ga", "4e", 0, 0.6839, 0.25], ["Ta", "4a", 0, 0, 0], ["O", "4e", 0, 0.0715, 0.25], ["O", "8f", 0.1056, 0.2021, 0.6054], ["O", "8f", 0.1934, 0.4467, 0.9189]], "relaxed_in": "r²SCAN", "starting_structure": "a calculated one from the Alexandria database"}, "ground_state": {"method": "r²SCAN", "program": "dft", "energy_above_hull_meV_per_atom": 6, "magnetic_order": "none"}, "notes_on_the_results": {"notes": ["The bands are r²SCAN's, corrected by a fit to HSE06's own levels at 40 k-points. Near the edges the fit misses a point that is left out of it by about 2 meV, on average.", "The bands have a gap of 5.28 eV, against a gap of 4.18 eV in r²SCAN with spin–orbit coupling.", "Within 0.3 eV of their top, the valence bands have maxima at a point near k = (0.28, 0, −0.2) (2 valleys), at a point near k = (0.49, 0.01, −0.48) (2 valleys, 0.16 eV lower), at Γ (one valley, 0.21 eV lower) and at Γ (one valley, 0.29 eV lower). Here k is in the reciprocal axes of the conventional cell. Valleys with a barrier of under 15 meV between them count as one.", "The highest power factor is sought among the dopings of 10¹⁷ to 10²¹ per cm³ that give the coefficient the carriers' own sign, and leave the Fermi level within 0.5 eV of the gap. At 600 and 900 K it is still rising at one of those limits."]}, "run_times": {"this_property": ["r²SCAN+SOC single point with band energies, 6 runs (16 atoms, 45 k-points): from 13 s (bands at 5 k-points) to 42 s (bands at 111 k-points) on 16 vCPUs (AMD EPYC), summing to 2.6 min.", "Gaussian-process model of a hybrid's correction to the bands, 3 runs: 2 to 3 s each on 4 vCPUs (AMD EPYC), summing to 7 s.", "HSE06+SOC single point with band energies, 2 runs (16 atoms, 3×3×3 k-mesh, light settings): 1.7 min (bands at 12 k-points) and 2.0 min (bands at 18 k-points) on 16 vCPUs (AMD EPYC).", "BoltzTraP2, band interpolation and Boltzmann transport (16 atoms, 16 bands, 274 irreducible k-points): 9 s on 4 vCPUs (AMD EPYC).", "BoltzTraP2, band interpolation and search for valleys (16 atoms, 16 bands, 274 irreducible k-points): 4 s on 4 vCPUs (AMD EPYC).", "Together these used 1.7 vCPU-hours."]}}